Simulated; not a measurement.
{"formula": "CaHfTaIr2", "space_group": "I-4m2", "property": "orbital make-up of the electronic states", "method": {"name": "r²SCAN, with Löwdin's projections of the states", "program": "our DFT code", "known_error": "In our tests on 61 crystals, our DFT code and VASP agreed within 0.05 eV on a centre and 1 point on a share nine times in ten, but another choice of orbitals often changes a share by 10 to 60% of itself, and typically moves a centre by 0.1 eV, or by 0.3 for an early metal's d and 0.7 for a metal's p."}, "notes": ["Our DFT code projects the states on free atoms' orbitals, made orthogonal by Löwdin's method, and our own script averages over energy, so counts and shares are approximate.", "A shell's centre is the mean energy of the middle 80% of its filled states, over all its element's atoms, and its marks are the means around their 10% and 90% points. Its count includes its share of the bonds, so a formally empty shell has one too.", "Energies are from the Fermi level, and states are counted down to −12 eV, or −17 for Hf 5d and Ta 5d. A shell may have gaps between its marks, so its centre is a mean and needn't be a level. Weight in a distant band can pull a mark far out, and the centre too.", "Densities of states are of both spins, and are converged to about 5%, except beside narrow peaks and in dips. Those at the Fermi level are averaged over about 0.1 eV, so beside a steep edge they take in its tail.", "The rest of the states lies in shells that aren't named, such as most elements' outer s, or in no orbital, as between the atoms. Most metals' empty p shells aren't projected on, so their neighbours' counts and shares take in part of that weight.", "The empty d shell of Ca is projected on for the shares, and not for the counts.", "The d shell of Ca is wide enough to take in part of the neighbours' states, so its weight at the Fermi level can be too high.", "These states are calculated without spin–orbit coupling, which would split Hf 5d, Ir 5d and Ta 5d."], "values": {"filled_shells": {"Hf 5d": {"electrons_per_atom": 3.1, "centre_eV": -2.71, "lower_mark_eV": -4.6, "upper_mark_eV": -0.4}, "Ta 5d": {"electrons_per_atom": 4.0, "centre_eV": -2.58, "lower_mark_eV": -4.5, "upper_mark_eV": -0.3}, "Ir 5d": {"electrons_per_atom": 8.0, "centre_eV": -3.36, "lower_mark_eV": -4.5, "upper_mark_eV": -1.9}}, "states_at_the_fermi_level_per_eV_per_atom": 0.56, "mean_states_per_eV_per_atom_in_ranges_from_the_fermi_level": {"−1.5 to 0 eV": 0.58, "−0.3 to 0 eV": 0.64, "0 to 0.3 eV": 0.43, "0 to 1.5 eV": 0.51}, "shares_at_the_fermi_level_percent": {"Ta 5d": 32, "Hf 5d": 22, "Ir 5d": 14, "Ca 3d": 11, "the rest": 20}, "states_at_the_fermi_level_per_eV_per_atom_of_its_element": {"Ca 3d": 0.31, "Hf 5d": 0.63, "Ta 5d": 0.91, "Ir 5d": 0.2}}, "structure": {"cell": {"a": 4.449, "c": 10.704}, "sites": [["Ca", "2a", 0, 0, 0], ["Hf", "2c", 0, 0.5, 0.25], ["Ta", "2d", 0, 0.5, 0.75], ["Ir", "4e", 0, 0, 0.3796]], "relaxed_in": "r²SCAN", "starting_structure": "a calculated one from the Alexandria database"}, "ground_state": {"method": "r²SCAN", "program": "our DFT code", "energy_above_hull_meV_per_atom": 10, "magnetic_order": "none"}, "notes_on_the_results": {"notes": ["Within 1.5 eV of the Fermi level the density of states, per eV and atom and averaged over about 0.1 eV, is highest (0.83) at the upper end of that range. Within 1.5 eV of the Fermi level it is lowest (0.31) at +0.30 eV."]}, "run_times": {"this_property": ["Our DFT code, r²SCAN single point with density of states, 2 runs (5 atoms, 9×9×9 k-mesh, 16×16×16 k-mesh for the density of states): 92 to 93 s each on 4 vCPUs (AMD EPYC).", "Of these, the runs added for the analysis of the shells (methods run: r²SCAN) used 6.2 vCPU-minutes.", "Of these, the runs added for the analysis of the Fermi level (methods run: r²SCAN) used 6.1 vCPU-minutes.", "A calculation may also rest on runs that weren't added for it."]}}